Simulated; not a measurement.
{"fragment": "BN", "formula": "BN", "face": "tetragonal WSi₂(112)", "about": "Part of a survey of atoms and small clusters of C, B, Si and P, some with N or O, which a precursor or co-reactant might leave in the thermal atomic layer deposition of WSi2 on itself. The slab was cut from the crystal at rev-vdW-DF2's lattice (a = 3.226, c = 7.858 Å), and is 8.4 Å thick, with its lowest 57% of atoms held and Si outermost. In rev-vdW-DF2 it had the lowest surface energy of 19 endings of 9 low-index faces that aren't polar, each in its smallest cell, at chemical potentials midway between those of the film's equilibria with its two neighbouring solids. In rev-vdW-DF2's tests of this slab with Cl, CO and an adatom, a finer k-mesh than the energies' moved an energy of adsorption by up to 0.005 eV (0.3%), a wider cell (where the site was the same) by 0.04 eV (2.4%), and more held layers by 0.09 eV (5.5%), where the percentages are of those energies' mean size. Its outer atoms shift off their symmetric places, in patterns that lie within 0.02 eV a cell of one another. The film is taken to be this form of the crystal, though it may grow in another, or be amorphous.", "method": "Plane-wave PAW DFT. rev-vdW-DF2 made the structures and vibrations, from starts that learned potentials proposed, and r²SCAN+rVV10, optB88-vdW and RPBE are single points on those structures. optB88-vdW is close kin to rev-vdW-DF2, so their agreement shows little, and RPBE has no dispersion, so it binds large fragments too weakly. A star marks what is adsorbed. Each fragment is alone in its cell on a clean face, where a film that grows is crowded and rough. Energies are electronic, with no zero-point energy unless they say so. The slab is W24Si60, with its lowest 48 atoms held, in a cell of 1.24 nm² by 22.5 Å, with a dipole correction. Its k-mesh is 2×2 shifted for structures and 3×3 for energies, which are extrapolated from a Gaussian smearing of 0.2 eV. Each energy had a search for lower electronic states. rev-vdW-DF2's also tested for a magnet, and the other methods have spin only where it found one. Free molecules and solids were relaxed in rev-vdW-DF2 too, in cells and meshes of their own, and each method has one cutoff for them and the slab. Atoms count as bonded within 1.22 times the sum of their covalent radii plus 0.1 Å, and hollows of different stacking aren't told apart. Wavenumbers are with the slab held still, so by the reduced mass the stretch of a bond to one of its atoms is too low, by up to about half where that atom is much the lighter.", "search": "The learned potential PET-MAD relaxed 40 starts, which were made by docking it at random sites. It then tried 16 changes to the lowest. Another learned potential relaxed 48 more starts. DFT relaxed 5 of the proposed structures.", "known_errors": ["Against 9 binding energies of H, O and small molecules on Ru, Rh and Ir, derived from measurements, the mean absolute error was 0.33 eV (29% of the mean size) in rev-vdW-DF2, 0.49 (43%) in r²SCAN+rVV10, 0.33 (29%) in optB88-vdW and 0.29 (25%) in RPBE. In rev-vdW-DF2, all of them were too strong. RPBE's error is mostly that of NH₃ and two alkanes, which it binds too weakly or not at all. In rev-vdW-DF2, 7 differences between them of over 0.2 eV (0.61 on average) were 25% off, and 100% had the right sign. So rev-vdW-DF2 missed our pass mark (0.2 eV and 25%, with differences under 50% off and 85% right in sign). Trends between faces are barely tested. No measured case had a halogen, a precursor or a large ligand, or was on Mo or a compound.", "No measured case had B, Si, P, a bare cluster or a C–C scission, and the error in an energy of formation grows with each atom.", "A random 75 early fragments were searched again, about three times as hard and from another seed. In rev-vdW-DF2 that found a state over 0.1 eV lower (3% of a mean formation energy) in 6 of them, by at most 0.8 eV. The larger ones among them had had about 50 to 65 starts on PET-MAD, where later ones have 112."], "formation_energy_eV": {"reaction": "BH3(g) + NH3(g) → BN* + 3 H2(g)", "rev-vdW-DF2": -0.57, "r²SCAN+rVV10": -0.58, "optB88-vdW": -0.59, "RPBE": 0.03, "range": "0.62 eV, 140% of their mean size (0.02 eV without RPBE)", "signs": "too near zero to tell"}, "in_rev-vdW-DF2": {"bonded": "B to 2 Si and 1 W; N to 1 Si and 1 W", "bonds_to_the_slab_Å": {"B1–Si(s)": [2.02, 2.21], "B1–W(s)": [2.47], "N2–Si(s)": [1.72], "N2–W(s)": [2.33]}, "own_bonds_Å": {"B1–N2": 1.37}, "bader_charge_e": -1.7, "bader_charges_e": {"B1": 0.33, "N2": -2.03}, "work_function_eV": {"clean": 4.63, "with_it": 4.63}, "d_band_centre_of_the_bonded_atoms_when_clean_eV": -0.31, "largest_move_of_a_slab_atom_Å": 1.45, "wavenumbers_cm-1": "258 283 344 417 644 1310", "poses_and_their_eV_above_it_on_the_structures_mesh": [["B to 3 Si and 1 W; N to 2 Si", -0.04], ["B to 2 Si and 1 W; N to 1 Si and 1 W", 0.0], ["B to 3 Si and 1 W; N to 2 Si", 0.04], ["B to 1 Si and 1 W; N to 1 Si", 0.18], ["B to 2 Si and 1 W; N to 1 Si", 0.32]], "structure_Å": "B1 0.00 0.00 0.69; N2 0.70 -1.16 0.90; W(s) 1.50 -0.54 -1.20; Si(s) 0.64 1.81 -0.40; Si(s) -1.83 0.84 0.45; Si(s) 0.24 -2.52 -0.05"}, "notes_on_the_results": {"doubts": ["It moves an atom of the slab by 1.45 Å, so it doesn't simply lie on the face as that was cut."]}, "run_times": ["a search for a fragment's poses with the learned potential PET-MAD (86 atoms): 151 s on 16 vCPUs (AMD EPYC).", "relaxations with a learned potential, and not DFT (86 atoms): 4 s on one shared H100.", "rev-vdW-DF2 relaxation of a slab, 6 runs (84 to 86 atoms): 26 to 142 s each on 16 vCPUs (AMD EPYC, Intel Xeon).", "rev-vdW-DF2 single point on a slab, with a search for lower electronic states, 4 runs (84 to 86 atoms): 18 to 300 s each on 16 vCPUs (AMD EPYC).", "r²SCAN+rVV10 single point on a slab, with a search for lower electronic states, 2 runs (84 to 86 atoms): 68 to 238 s each on 16 vCPUs (AMD EPYC, Intel Xeon).", "optB88-vdW single point on a slab, with a search for lower electronic states, 2 runs (84 to 86 atoms): 23 to 55 s each on 16 vCPUs (AMD EPYC, Intel Xeon).", "RPBE single point on a slab, with a search for lower electronic states, 2 runs (84 to 86 atoms): 18 to 28 s each on 16 vCPUs (AMD EPYC).", "rev-vdW-DF2 force constants of an adsorbate by finite differences in the DFT code (86 atoms): 182 s on 16 vCPUs (AMD EPYC)."]}